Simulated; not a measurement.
{"formula": "Nb7Mo", "space_group": "P4/mmm", "property": "surface energy and work function", "of": {"face": "(0 0 1)", "terminations": ["Nb, with Nb at 1.67 Å, Nb at 3.31 Å, Nb at 5.01 Å and Mo at 6.58 Å beneath it as cut", "Nb, with Nb at 1.64 Å, Nb at 3.34 Å and Mo at 4.91 Å beneath it as cut"]}, "method": {"name": "r²SCAN on a slab", "program": "dft", "known_error": "In our r²SCAN tests, work functions were 0.2 eV too low on average and up to 0.7 (37 faces of 16 crystals), and five elements' mean surface energies within 21% of measurement; compounds' are untested."}, "notes": ["The surface stress is rough: in our test on one face of a metal, it went from 0.8 to 1.9 N/m with the mesh and the thickness.", "The cut breaks 55.9 Nb–Nb (2.85 to 3.33 Å) bonds per nm², for the two new faces together.", "The slab's two sides differ, so its energy and stress are their means, and any pair of numbers is in the order of the terminations.", "The slab is bare and stoichiometric. A learned potential (PET-OMat) chose its cut and starting positions, from which r²SCAN relaxed it, with its middle held. A reconstruction may have been missed, and no other thickness was tried."], "structure": {"cell": {"a": 3.276, "c": 13.159}, "sites": [["Nb", "1a", 0, 0, 0], ["Nb", "2g", 0, 0, 0.2512], ["Nb", "2h", 0.5, 0.5, 0.1267], ["Nb", "2h", 0.5, 0.5, 0.3807], ["Mo", "1b", 0, 0, 0.5]], "relaxed_in": "r²SCAN", "starting_structure": "a guess, made by putting other elements into another crystal's structure, and relaxing or resizing it with learned potentials", "slab": {"atoms": 8, "thickness_A": 13.2, "surface_cell": {"a": 3.28, "b": 3.28, "gamma": 90.0}}}, "values": {"mean_surface_energy_J_per_m2": 2.48, "work_function_eV": [3.56, 3.53], "mean_tensile_surface_stress_averaged_over_directions_N_per_m": 0.3, "outer_atoms_move_out_from_slab_middle_A": [{"Nb": -0.19}, {"Nb": -0.2}]}, "ground_state": {"method": "r²SCAN", "program": "dft", "energy_above_hull_meV_per_atom": 7, "magnetic_order": "none"}, "notes_on_the_results": {"notes": ["Another cut of this face gives 2.54 J/m², as the mean of its two sides."]}, "run_times": {"this_property": ["The learned potential PET-OMat, first guess at the structure, which DFT may not use (8 atoms): 8 s on 4 vCPUs (AMD EPYC).", "The learned potential PET-OMat, screening and relaxations of candidate slabs, 3 runs (at most 112 atoms): from 20 s (1 face) to 3.5 min (15 faces) on 16 vCPUs (AMD EPYC), summing to 4.5 min.", "r²SCAN relaxation in a fixed cell, 3 runs (cell with vacuum, 6 steps): from 49 s (40 atoms, 24 k-points) to 71 s (32 atoms, 33 k-points) on 16 vCPUs (Intel Xeon), summing to 3.0 min.", "r²SCAN relaxation in a fixed cell, 2 runs (8 atoms, 121 k-points, cell with vacuum, 4 steps): 28 to 50 s each on 4 vCPUs (Intel Xeon).", "r²SCAN single point, 3 runs (cell with vacuum): from 56 s to 85 s (both of those: 32 atoms, 85 k-points) on 16 vCPUs (Intel Xeon), summing to 3.3 min.", "r²SCAN single point, 5 runs (8 atoms): from 35 s (289 k-points, cell with vacuum) to 2.8 min (1,680 k-points) on 4 vCPUs (Intel Xeon), summing to 6.5 min.", "Together these used 3.4 vCPU-hours.", "These runs were for 5 cuts of its faces together."]}}